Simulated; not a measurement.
{"formula": "Cr9(PO4)8", "space_group": "P-1", "property": "relaxed structure and formation energy", "method": {"name": "r²SCAN+U (U = 1 eV on Cr)", "program": "dft", "known_error": "On oxides and halides with a U in our tests, it missed measured formation enthalpies by 0.03 eV per atom and volumes by 1% on average. Its competing phases and elements may have used any of our builds. Put on one zero, their energies agreed within 0.13 meV per atom in nine of ten, but about one magnetic run in fifty ended in another state."}, "notes": ["A learned potential took the relaxation's first steps, and DFT finished it. No distortion of lower symmetry was looked for, except any that an order of spins or orbitals brings, so the crystal may be unstable against one.", "The hull is built from a list of measured and predicted phases of these elements, in the same method. Most of those were relaxed by a learned potential and then loosely by DFT, which in a few left the potential's cell as it was.", "The energies of the metals with a U, and of O₂, F₂ and Cl₂, each have a shift that is fitted to measured formation enthalpies.", "The states at the Fermi level are averaged over about 0.1 eV.", "A label such as Cr1 counts that element's sites, in the structure's order.", "The formation energy is relative to Cr's fitted energy, black P (measured enthalpies usually start from red P or else from white P, which lies higher) and O₂'s fitted energy.", "r²SCAN+U can choose the wrong magnetic order, or give one to a crystal that really has none."], "caution": "Some of these results are doubtful; see the notes after them.", "values": {"formation_energy_eV_per_atom": -2.317, "energy_above_hull_meV_per_atom": 115, "band_gap_eV": 0.0, "states_at_fermi_level_per_eV_per_atom": 0.25, "unenhanced_sommerfeld_coefficient_mJ_per_K2_per_mol_of_atoms": 0.58, "density_g_per_cm3": 3.43, "volume_Å3_per_atom": 12.14, "magnetic_order": "ferrimagnetic", "kind_of_order_is_decided_in_this_method": false, "net_moment_μB_per_formula_unit": 22.0, "dimensions_of_bonding": 3, "is_polar": false, "nearest_neighbours_Å": {"P–O": 1.49, "Cr–O": 1.86}, "neighbours": {"Cr1": "6 O (2 at 2.08, 2 at 2.10 and 2 at 2.66 Å) [2 more O at 3.00 Å]", "Cr2 and Cr6": "6 O at 1.86 to 2.21 Å", "Cr3": "4 O (2 at 1.99 and 2 at 2.04 Å) [CrO₄ square, angles 85 to 95°]", "Cr4": "6 O at 1.92 to 2.08 Å [CrO₆ octahedron, angles 70 to 102°]", "Cr5": "5 O at 1.94 to 2.05 Å", "P1, P2, P3 and P4": "4 O at 1.49 to 1.61 Å", "O1, O3, O7, O8, O13 and O16": "1 P at 1.49 to 1.53 Å and 1 Cr at 1.92 to 2.10 Å (P–O–Cr 117 to 144°)", "O2": "1 P at 1.51 Å and 2 Cr at 1.95 and 2.66 Å", "O4, O5, O6, O9, O10, O12, O14 and O15": "1 P at 1.55 to 1.61 Å and 2 Cr at 1.99 to 2.21 Å", "O11": "1 P at 1.54 Å and 1 Cr at 1.86 Å (P–O–Cr 127°)"}, "shortest_distances_of_other_pairs_Å": {"Cr–Cr": 3.23}, "lowest_mixture_of_other_formulas": [{"formula": "CrPO4", "space_group": "Imma", "share_of_atoms": 0.906, "formation_energy_eV_per_atom": -2.47, "structure_is_from": "the Materials Project"}, {"formula": "Cr2O3", "space_group": "R-3c", "share_of_atoms": 0.082, "formation_energy_eV_per_atom": -2.375, "structure_is_from": "the Materials Project"}, {"formula": "P", "share_of_atoms": 0.012}], "energy_above_that_mixture_meV_per_atom": 115}, "structure": {"cell": {"a": 8.519, "b": 8.714, "c": 9.091, "alpha": 103.54, "beta": 109.68, "gamma": 99.67}, "sites": [["Cr", "1a", 0, 0, 0], ["Cr", "1e", 0.5, 0.5, 0], ["Cr", "1f", 0.5, 0, 0.5], ["Cr", "2i", 0.1226, 0.2887, 0.5652], ["Cr", "2i", 0.2989, 0.6688, 0.532], ["Cr", "2i", 0.304, 0.8002, 0.0562], ["P", "2i", 0.0328, 0.6212, 0.7016], ["P", "2i", 0.1275, 0.9336, 0.338], ["P", "2i", 0.3866, 0.1658, 0.0987], ["P", "2i", 0.4735, 0.6637, 0.2752], ["O", "2i", 0.0522, 0.1486, 0.6795], ["O", "2i", 0.0776, 0.729, 0.8737], ["O", "2i", 0.0937, 0.4699, 0.7116], ["O", "2i", 0.1115, 0.7207, 0.6073], ["O", "2i", 0.1466, 0.9015, 0.1688], ["O", "2i", 0.1617, 0.4278, 0.4173], ["O", "2i", 0.1772, 0.1184, 0.4209], ["O", "2i", 0.2139, 0.2016, 0.074], ["O", "2i", 0.2641, 0.8614, 0.4419], ["O", "2i", 0.3297, 0.5721, 0.0985], ["O", "2i", 0.347, 0.9861, 0.9939], ["O", "2i", 0.3666, 0.3822, 0.7487], ["O", "2i", 0.449, 0.6187, 0.4155], ["O", "2i", 0.4842, 0.8461, 0.2855], ["O", "2i", 0.5017, 0.2775, 0.0342], ["O", "2i", 0.5001, 0.8124, 0.7228]], "relaxed_in": "r²SCAN+U (U = 1 eV on Cr)", "before_relaxation": {"source": "a calculated one from the Materials Project", "space_group": "P-1", "cell": {"a": 8.652, "b": 8.827, "c": 9.18, "alpha": 103.25, "beta": 110.02, "gamma": 100.13}, "sites": [["Cr", "1a", 0, 0, 0], ["Cr", "1e", 0.5, 0.5, 0], ["Cr", "1f", 0.5, 0, 0.5], ["Cr", "2i", 0.1225, 0.2904, 0.5629], ["Cr", "2i", 0.2959, 0.6716, 0.5323], ["Cr", "2i", 0.3058, 0.7978, 0.0573], ["P", "2i", 0.0356, 0.6186, 0.7028], ["P", "2i", 0.1256, 0.9361, 0.3391], ["P", "2i", 0.3857, 0.1626, 0.0969], ["P", "2i", 0.4737, 0.6647, 0.2787], ["O", "2i", 0.0509, 0.1494, 0.6751], ["O", "2i", 0.0774, 0.7254, 0.8744], ["O", "2i", 0.0991, 0.4701, 0.7136], ["O", "2i", 0.1128, 0.7206, 0.6092], ["O", "2i", 0.1402, 0.9033, 0.1683], ["O", "2i", 0.159, 0.433, 0.4167], ["O", "2i", 0.173, 0.1205, 0.4182], ["O", "2i", 0.2104, 0.1923, 0.0717], ["O", "2i", 0.2662, 0.8677, 0.4444], ["O", "2i", 0.3316, 0.5737, 0.1004], ["O", "2i", 0.3473, 0.9835, 0.9944], ["O", "2i", 0.3665, 0.3809, 0.7396], ["O", "2i", 0.4431, 0.6211, 0.4172], ["O", "2i", 0.4851, 0.8475, 0.2895], ["O", "2i", 0.4942, 0.2748, 0.0298], ["O", "2i", 0.4999, 0.8105, 0.7231]]}}, "notes_on_the_results": {"notes": ["Through its 4 to 6 O, each Cr shares edges with 0 to 2 Cr and 0 to 2 P, and corners with 0 to 4 Cr (Cr–O–Cr 106 to 143°) and 2 to 6 P. Through its 4 O, each P shares edges with 0 to 2 Cr, and corners with 3 to 6 Cr.", "No other structure of this formula was found to lie lower.", "The magnetic order is undecided, since the lowest states are too close to rank with confidence.", "Occupations of the d shells' natural orbitals, out of 1 for each spin, with U = 1 eV on Cr: Cr1, majority 0.99, 0.98, 0.97, 0.93, 0.22 and minority 0.15, 0.06, 0.05, 0.03, 0.02; Cr2, majority 0.98 × 3, 0.31, 0.29 and minority 0.22, 0.21, 0.09, 0.06, 0.04; Cr3, majority 0.99 × 2, 0.98, 0.94, 0.23 and minority 0.17, 0.07, 0.05, 0.03 × 2; Cr4, majority 0.98 × 3, 0.30, 0.28 and minority 0.23, 0.20, 0.10, 0.08, 0.06. Other sites are left out.", "The electrons with a U may settle in several states, and this is the lowest that a search found in this cell.", "Any gap is under 0.05 eV. Its Fermi level lies about 0.1 eV above a gap of about 0.5 eV, with 2 electrons between them for every 49 atoms, and less than 0.1 eV below a gap of about 0.4 eV, with 1 hole between them for every 49 atoms.", "The crystal comes out as a metal with its U, which suits insulators: a U favours moments, and an order of charges or orbitals that would open a gap can be missed."]}, "run_times": {"relaxation_and_ground_state": ["The learned potential PET-OMat, first guess at the structure, which DFT may not use (49 atoms): 18 s on 4 vCPUs (AMD EPYC).", "r²SCAN+U single point, 75 runs (spin-polarised): from 9 s (49 atoms, 12 k-points, light settings) to 4.5 min (98 atoms, 90 k-points) on 16 vCPUs, summing to 51 min.", "r²SCAN+U search for the lowest filling of the orbitals, 2 runs (49 atoms, 8 k-points, spin-polarised, light settings): 33 s to 6.7 min each on 16 vCPUs.", "r²SCAN+U relaxation, 3 runs (spin-polarised, 7 steps): from 1.7 min (49 atoms, 80 k-points) to 2.5 min (98 atoms, 36 k-points) on 16 vCPUs (AMD EPYC), summing to 6.3 min.", "r²SCAN+U single point with band energies, 2 runs (49 atoms, 180 k-points, spin-polarised): 1.8 min (bands at 21 k-points) and 2.9 min (bands at 196 k-points) on 16 vCPUs (AMD EPYC).", "Together these used 19 vCPU-hours."]}}